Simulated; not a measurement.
{"formula": "BaY4Si3O13", "space_group": "P6_3", "property": "electric field gradients and quadrupole couplings", "method": {"name": "r²SCAN", "program": "dft", "known_error": "In our tests on 74 crystals, 83 quadrupole couplings of various elements lay typically 10% from the measured ones, and within 25% four times in five, though small ones can be far off."}, "notes": ["The gradients are for atoms at rest. Vzz is the tensor's principal value of largest size. A coupling is the size of eQVzz/h, for the isotope's tabulated quadrupole moment Q (Stone, IAEA, INDC(NDS)-0833, 2021). A site's number counts its element's sites in the structure's order.", "The remaining notes are on the crystal's structure and ground state.", "The gap in r²SCAN is typically 20 to 30% too narrow, by our tests."], "caution": "Some of these results are doubtful; see the notes after them.", "structure": {"cell": {"a": 9.41, "c": 7.017}, "sites": [["Ba", "2b", "1/3", "2/3", -0.0034], ["Y", "2b", "1/3", "2/3", 0.4982], ["Y", "6c", 0.005, 0.7709, 0.2453], ["Si", "6c", 0.0213, 0.6349, 0.7493], ["O", "2a", 0, 0, 0.2672], ["O", "6c", 0.1009, 0.7571, 0.9317], ["O", "6c", 0.0699, 0.7604, 0.5691], ["O", "6c", 0.1068, 0.5229, 0.7112], ["O", "6c", 0.1756, 0.4708, 0.2818]], "relaxed_in": "r²SCAN", "starting_structure": "a guess, made by putting other elements into a known structure and scaling its cell"}, "values": {"sites": {"Ba": {"Vzz_1e21_V_per_m2": -6.64, "asymmetry": 0.0, "isotope": "137Ba", "quadrupole_coupling_size_MHz": 37.9, "highest_NQR_line_MHz": 19.0}, "Y1": {"Vzz_1e21_V_per_m2": -6.26, "asymmetry": 0.0}, "Y2": {"Vzz_1e21_V_per_m2": 5.57, "asymmetry": 0.89}, "Si": {"Vzz_1e21_V_per_m2": 0.84, "asymmetry": 0.9}, "O1": {"Vzz_1e21_V_per_m2": 0.028, "asymmetry": 0.0, "Vzz_axis": "along c", "isotope": "17O", "quadrupole_coupling_size_MHz": 0.017, "highest_NQR_line_MHz": 0.005}, "O2": {"Vzz_1e21_V_per_m2": 3.62, "asymmetry": 0.5, "Vzz_axis": "at 12° to its shortest bond (to Si)", "isotope": "17O", "quadrupole_coupling_size_MHz": 2.24, "highest_NQR_line_MHz": 0.644}, "O3": {"Vzz_1e21_V_per_m2": 3.56, "asymmetry": 0.49, "Vzz_axis": "towards a neighbouring Si", "isotope": "17O", "quadrupole_coupling_size_MHz": 2.21, "highest_NQR_line_MHz": 0.634}, "O4": {"Vzz_1e21_V_per_m2": 4.06, "asymmetry": 0.64, "Vzz_axis": "towards a neighbouring Si", "isotope": "17O", "quadrupole_coupling_size_MHz": 2.52, "highest_NQR_line_MHz": 0.706}, "O5": {"Vzz_1e21_V_per_m2": -4.56, "asymmetry": 0.96, "Vzz_axis": "at 84° to its shortest bond (to Si)", "isotope": "17O", "quadrupole_coupling_size_MHz": 2.82, "highest_NQR_line_MHz": 0.751}}}, "ground_state": {"method": "r²SCAN", "program": "dft", "energy_above_hull_meV_per_atom": 23, "magnetic_order": "none"}, "notes_on_the_results": {"notes": ["By Löwdin's projections, O2's p orbital along the axis of Vzz holds 1.65 electrons, and the two across it 1.73 each on average; O4's p orbital along the axis of Vzz holds 1.64 electrons, and the two across it 1.74 each on average; O5's p orbital along the axis of Vzz holds 1.76 electrons, and the two across it 1.67 each on average. These counts move charge from anions to cations, so they compare only between sites with like neighbours, and to about 0.03 electron. In our tests an imbalance of under 0.2 electron followed the gradient poorly.", "Where the asymmetry is near 1, Vzz's sign and axis say little."]}, "run_times": {"this_property": ["r²SCAN single point with electric field gradients (42 atoms, 96 k-points): 18 s on 16 vCPUs (AMD EPYC).", "r²SCAN single point (42 atoms, 96 k-points): 27 s on 16 vCPUs (AMD EPYC).", "Together these used 12 vCPU-minutes."]}}